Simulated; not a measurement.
{"formula": "Ba2ZnF6", "space_group": "Cmce", "property": "orbital make-up of the electronic states", "method": {"name": "r²SCAN, with Löwdin's projections of the states", "program": "our DFT code", "known_error": "In our tests on 61 crystals, our DFT code and VASP agreed within 0.05 eV on a centre and 1 point on a share nine times in ten, but another choice of orbitals often changes a share by 10 to 60% of itself, and typically moves a centre by 0.1 eV, or by 0.3 for an early metal's d and 0.7 for a metal's p."}, "notes": ["Our DFT code projects the states on free atoms' orbitals, made orthogonal by Löwdin's method, and our own script averages over energy, so counts and shares are approximate.", "A shell's centre is the mean energy of the middle 80% of its filled states, over all its element's atoms, and its marks are the means around their 10% and 90% points. Its count includes its share of the bonds, so a formally empty shell has one too.", "What a shell has below the lowest energy that is counted, as in the 2s bands of N, O and F, is left out, so its count can be short.", "In our tests against measurement (in arXiv:1505.05245 and arXiv:2007.11150), r²SCAN put the d states of Zn and Cd 1.6 to 3.2 eV too high.", "Energies are from the valence-band top, and states are counted down to −12 eV, or −17 for Ba 5p and Zn 3d. A shell may have gaps between its marks, so its centre is a mean and needn't be a level. Weight in a distant band can pull a mark far out, and the centre too.", "The shares of the highest filled and the lowest empty state are means over any states that are degenerate with them. Those within 0.3 eV can differ, since a flatter band nearby can outweigh that state.", "The empty d shell of Ba is projected on for the shares, and not for the counts.", "The d shell of Ba is wide enough to take in part of the neighbours' states, so its weight in the filled states can be too high.", "These states are calculated without spin–orbit coupling, which would split Ba 5p.", "The remaining notes are on the crystal's structure and ground state.", "The gap of a halide in r²SCAN is typically 25 to 35% too narrow, by our tests."], "caution": "Some of these results are doubtful; see the notes after them.", "structure": {"cell": {"a": 16.207, "b": 5.787, "c": 5.787}, "sites": [["Ba", "8d", 0.3491, 0, 0], ["Zn", "4a", 0, 0, 0], ["F", "8d", 0.1192, 0, 0], ["F", "8e", 0.25, 0.2483, 0.25], ["F", "8f", 0, 0.1968, 0.6968]], "relaxed_in": "r²SCAN", "starting_structure": "a guess, made by putting other elements into another crystal's structure, and relaxing or resizing it with learned potentials"}, "values": {"filled_shells": {"Ba 5p": {"electrons_per_atom": 5.9, "centre_eV": -9.33, "lower_mark_eV": -9.6, "upper_mark_eV": -8.1}, "Zn 3d": {"electrons_per_atom": 10.0, "centre_eV": -3.16, "lower_mark_eV": -4.5, "upper_mark_eV": -1.0}, "F 2p": {"electrons_per_atom": 5.8, "centre_eV": -2.12, "lower_mark_eV": -4.2, "upper_mark_eV": -1.0}}, "shares_within_0.3_eV_of_the_valence_band_top_percent": {"F 2p": 61, "Zn 3d": 37, "the rest": 1}, "shares_within_0.3_eV_of_the_conduction_band_bottom_percent": {"F 2p": 9, "Ba 5d": 2, "Zn 3d": 1, "the rest": 89}, "shares_of_the_highest_filled_state_percent": {"F 2p": 62, "Zn 3d": 37, "Ba 5d": 1, "the rest": 1}, "shares_of_the_lowest_empty_state_percent": {"F 2p": 7, "Ba 5d": 1, "Zn 3d": 1, "the rest": 92}}, "ground_state": {"method": "r²SCAN", "program": "our DFT code", "energy_above_hull_meV_per_atom": 0, "magnetic_order": "none"}, "notes_on_the_results": {"notes": ["The highest energy at which Ba 5p holds most of the states is −8.99 eV, and the next band begins 3.70 eV above that.", "The rest of the states lies in shells that aren't named, such as most elements' outer s, or in no orbital, as between the atoms. At the conduction-band bottom it is so large that the named shells are a poor description. Most metals' empty p shells aren't projected on, so their neighbours' counts and shares take in part of that weight."]}, "run_times": {"this_property": ["Our DFT code, r²SCAN single point with density of states, 2 runs (18 atoms, 5×5×5 k-mesh, 10×10×10 k-mesh for the density of states): 35 s each on 16 vCPUs (AMD EPYC).", "Of these, the runs added for the analysis of the shells (methods run: r²SCAN) used 9.3 vCPU-minutes.", "Of these, the runs added for the analysis of the band edges (methods run: r²SCAN) used 9.3 vCPU-minutes.", "A calculation may also rest on runs that weren't added for it."]}}